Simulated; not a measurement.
{"formula": "Sr3LaZn4", "space_group": "P4/mmm", "property": "electric field gradients and quadrupole couplings", "method": {"name": "r²SCAN", "program": "dft", "known_error": "In our tests on 74 crystals, none a known magnet or with a U, 83 quadrupole couplings lay typically 10% from the measured ones, but small ones can be far off, and in four salts with nearly degenerate d orbitals Fe's Mössbauer splittings were mostly 1.6 to 3 times too large."}, "notes": ["The gradients are for atoms at rest. Vzz is the tensor's principal value of largest size. A coupling is the size of eQVzz/h, for the isotope's tabulated quadrupole moment Q (Stone, IAEA, INDC(NDS)-0833, 2021). A site's number counts its element's sites in the structure's order.", "The gradients are those of the magnetic state, whose order, uneven filling of the orbitals or slight distortion can give a site a gradient or an asymmetry that the structure's symmetry forbids. Where it makes a site's atoms differ, the largest is given. An NQR line leaves out the hyperfine field of that order, which would split it."], "caution": "Some of these results are doubtful; see the notes after them.", "values": {"sites": {"Sr1": {"Vzz_1e21_V_per_m2": 0.13, "asymmetry": 0.0, "isotope": "87Sr", "quadrupole_coupling_size_MHz": 0.929, "highest_NQR_line_MHz": 0.155}, "Sr2": {"Vzz_1e21_V_per_m2": -0.76, "asymmetry": 0.0, "isotope": "87Sr", "quadrupole_coupling_size_MHz": 5.6, "highest_NQR_line_MHz": 0.933}, "La": {"Vzz_1e21_V_per_m2": 4.41, "asymmetry": 0.0, "Vzz_axis": "along c", "isotope": "139La", "quadrupole_coupling_size_MHz": 22.0, "highest_NQR_line_MHz": 4.71}, "Zn1": {"Vzz_1e21_V_per_m2": 0.28, "asymmetry": 0.0, "isotope": "67Zn", "quadrupole_coupling_size_MHz": 0.813, "highest_NQR_line_MHz": 0.244}, "Zn2": {"Vzz_1e21_V_per_m2": -0.04}}}, "structure": {"cell": {"a": 3.848, "c": 15.394}, "sites": [["Sr", "1a", 0, 0, 0], ["Sr", "2g", 0, 0, 0.2534], ["La", "1b", 0, 0, 0.5], ["Zn", "2h", 0.5, 0.5, 0.1249], ["Zn", "2h", 0.5, 0.5, 0.3868]], "relaxed_in": "r²SCAN", "starting_structure": "a calculated one from the Alexandria database"}, "ground_state": {"method": "r²SCAN", "program": "dft", "energy_above_hull_meV_per_atom": 42, "magnetic_order": "ferromagnetic", "kind_of_order_is_decided_in_this_method": false}, "notes_on_the_results": {"notes": ["At Sr1, Sr2, Zn1 and Zn2, a coarser mesh of k-points may change the gradient by up to a quarter, or by 0.04 × 10²¹ V/m² where it is small.", "At Zn2 the asymmetry comes out as 0.00, and 67Zn's coupling and highest NQR line as 0.117 and 0.035 MHz. Only Vzz is given as a value, and it shows only that the gradient is near zero, since in a metal so small a one may be mostly the k-mesh's noise.", "The remaining notes are on the crystal's structure and ground state.", "The magnetic order is undecided, since a rougher run with opposed spins, which are slight within the atomic spheres, ended near or below parallel spins and wasn't followed up. DFT often gives a metal weak moments that the real one lacks, so this one's may not be real."]}, "run_times": {"this_property": ["r²SCAN single point with electric field gradients, 2 runs (8 atoms, spin-polarised): 29 s (864 k-points) and 51 s (1,734 k-points) on 16 vCPUs (AMD EPYC)."]}}